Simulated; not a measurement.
{"formula": "Zn2Ta2O7", "space_group": "C2/c", "property": "spin–orbit splittings at the band edges", "method": {"name": "r²SCAN with spin–orbit coupling", "program": "dft", "known_error": "In our tests on 11 semiconductors with no atom heavier than tellurium, r²SCAN's split-off energies were typically 5% under the measured ones (in Carrier and Wei, arXiv:cond-mat/0403409), while its gaps are usually too narrow, and its spin splittings have had only one test against measurement (Sakano et al., arXiv:1205.3005)."}, "notes": ["The bands, and so the gap, were made self-consistent with spin–orbit coupling, with no atom moved.", "The crystal has an inversion, which with time reversal keeps every level twofold, so no band's spins are split.", "Coordinates of k are in the reciprocal axes of the conventional cell.", "The remaining notes are on the crystal's structure and ground state.", "In a wide-gap oxide of Ti, V, Nb, Ta, Mo or W, the gap in r²SCAN is typically 0 to 15% below the measured edge of absorption, by our tests."], "caution": "The crystal's structure or ground state is in some doubt; see the notes after the results.", "values": {"r²SCAN_gap_without_the_coupling_eV": 4.24, "r²SCAN_gap_with_the_coupling_eV": 4.22, "valence_top_at": "near k = (0.13, 0, −0.42)", "conduction_bottom_at": "zone-boundary point k = (0, 1, 0)", "valence_spin_splitting_meV": 0, "valence_spin_splitting_coefficient_α_eV_Å": 0, "conduction_spin_splitting_meV": 0, "conduction_spin_splitting_coefficient_α_eV_Å": 0}, "structure": {"cell": {"a": 6.713, "b": 8.558, "c": 11.084, "beta": 111.13}, "sites": [["Zn", "8f", 0.203, 0.0646, 0.4962], ["Ta", "8f", 0.3002, 0.2179, 0.804], ["O", "4e", 0, 0.7502, 0.25], ["O", "8f", 0.1121, 0.1172, 0.0777], ["O", "8f", 0.1547, 0.2945, 0.3586], ["O", "8f", 0.186, 0.4738, 0.1236]], "relaxed_in": "r²SCAN", "starting_structure": "a guess, made by putting other elements into another crystal's structure, and relaxing or resizing it with learned potentials"}, "ground_state": {"method": "r²SCAN", "program": "dft", "energy_above_hull_meV_per_atom": 77, "magnetic_order": "none"}, "notes_on_the_results": {"notes": ["Without the coupling, neither edge is a threefold level that lies clear of the other bands, so no split-off energy is given.", "The remaining notes are on the crystal's structure and ground state.", "The crystal's relaxation moved far from the starting structure.", "Learned potentials relaxed some other structures of this formula and put them higher, and DFT didn't calculate them, so one may still be lower."]}, "run_times": {"this_property": ["r²SCAN+SOC single point with band energies (22 atoms, 32 k-points, with a search for the band edges over many further k-points): 27 s on 16 vCPUs (AMD EPYC)."]}}